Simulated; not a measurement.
{"formula": "Mn3Si", "space_group": "Pmmn", "property": "magnetic moments under pressure", "method": {"name": "r²SCAN, from cells of slightly less and more volume with the shape and atoms relaxed, at 0 K", "program": "dft", "known_error": "In our tests of r²SCAN on three strongly magnetic metals, the net moment's fall with pressure was within 12% of the measured one in two of them, but three times too small in YFe₂, and in 29 crystals whose d ln m/d ln V was 1 or more, another meta-GGA found no magnetic order in half, and typically differed by a factor of two in the rest."}, "notes": ["r²SCAN can give V, Cr or Mn moments that are too large, or that the real metal lacks, and may then make it far too soft. In one test, on ten metals in which a third or more of the atoms were of those elements and had at least 1 μB, three bulk moduli were 24 to 43% below the measured ones, and the rest within 18%.", "The remaining notes are on the crystal's structure and ground state.", "r²SCAN can give a metal moments that are too large, or that the real one lacks, and can choose the wrong order.", "r²SCAN's large moments on Mn made several metals' volumes over 5% too large in our tests."], "caution": "The crystal's structure or ground state is in some doubt; see the notes after the results.", "structure": {"origin_choice": 2, "cell": {"a": 4.318, "b": 5.18, "c": 4.457}, "sites": [["Mn", "2a", 0.25, 0.25, 0.1704], ["Mn", "4e", 0.25, -0.0031, 0.6818], ["Si", "2b", 0.25, 0.75, 0.1915]], "relaxed_in": "r²SCAN", "starting_structure": "a calculated one from the Alexandria database"}, "values": {"log_moment_slope_with_log_volume": 1.25, "hydrostatic_bulk_modulus_GPa": 112}, "ground_state": {"method": "r²SCAN", "program": "dft", "energy_above_hull_meV_per_atom": 53, "magnetic_order": "ferrimagnetic"}, "notes_on_the_results": {"notes": ["With 2% less and more volume (steps of 0.02 in ln V), and the shape and atoms relaxed, in the same magnetic order, the pressure changes by +2.38 and −2.11 GPa, which is a bulk modulus of 112 GPa. Each 1% of volume changes a by 0.36%, b by 0.29% and c by 0.35%.", "The integral of the spin density's size, which is 2.38 μB per atom, changes by −2.51% when squeezed and by +2.50% when stretched, so d ln m/d ln V is 1.25. The net moment changes by −0.076 and +0.083 μB per formula unit.", "The remaining notes are on the crystal's structure and ground state.", "The crystal lies 53 meV per atom above another structure of this formula, one from our own calculations in space group I4/mmm."]}, "run_times": {"this_property": ["r²SCAN relaxation in a fixed cell, 8 runs (8 atoms, 896 k-points, spin-polarised): from 12 s (2 steps) to 29 s (4 steps) on 16 vCPUs (AMD EPYC), summing to 2.5 min."]}}